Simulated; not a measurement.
{"formula": "CaZnGe", "space_group": "P6_3/mmc", "property": "dilute substitutional solute", "of": {"solute": "P"}, "method": {"name": "r²SCAN supercell, relaxed in a fixed cell and corrected for its strain", "program": "dft", "known_error": "In pure non-magnetic metals, plain r²SCAN missed 22 measured heats of solution by 0.13 eV on average and up to 0.5, 32 changes of volume by 0.6 Å³ and up to 3.8, with transition metals' the worst, and 18 bindings with a vacancy by 0.07 eV and up to 0.2, and all three heats at saturation were 0.3 to 0.7 eV too high; no compound was checked."}, "notes": ["One atom of P took the place of one of Ge or Zn or Ca in a supercell of 48 atoms that repeats every 11.1 Å, and the atoms were relaxed in the fixed cell. Each of three unlike sites was calculated."], "caution": "Some of these results are doubtful; see the notes after them.", "values": {"replaces": "Ge", "heat_of_solution_from_its_element_eV": -1.62, "chemical_potential_of_the_replaced_atom_for_that_heat_from_its_element_eV": -1.14, "heat_of_solution_at_saturation_eV": 0.59, "change_of_volume_Å3_per_solute_atom": -6.9}, "structure": {"cell": {"a": 4.256, "c": 8.267}, "sites": [["Ca", "2a", 0, 0, 0], ["Zn", "2c", "1/3", "2/3", 0.25], ["Ge", "2d", "1/3", "2/3", 0.75]], "relaxed_in": "r²SCAN", "starting_structure": "a calculated one from the Materials Project"}, "ground_state": {"method": "r²SCAN", "program": "dft", "energy_above_hull_meV_per_atom": 0, "magnetic_order": "none"}, "notes_on_the_results": {"notes": ["Its heat of solution on Ge is −1.62 eV, counted from black P (space group Cmce; measured enthalpies usually start from red P or else from white P, which lies higher), so dissolving it gives off heat. That is for the growth of the host that favours the solute most, with a chemical potential, counted from the element at 0 K, of −1.14 eV for Ge, in equilibrium with solid Ca₂Ge from the Materials Project and solid CaZn₂ from the Materials Project. The heat would be 0.14 eV on Zn and 1.62 eV on Ca, in the growth that favours each. So those differences needn't be site preferences. The P prefers the site of Ge to that of Zn by 1.90 eV where the host is grown poorest in Ge, the site of Ge to that of Zn by 1.48 eV where it is poorest in Zn, and the site of Ge to that of Zn by 0.89 eV where it is poorest in Ca. At saturation the heat on Ge is 0.59 eV, with chemical potentials, counted from the elements at 0 K, of −1.21 eV for P and −0.15 eV for Ge, in equilibrium with solid Ca₄Zn₅₁ from the Materials Project, solid CaZn₂P₂ from the Materials Project and solid Ca₂ZnP₂ (structure by analogy). That heat depends on how stable solid Ca₂ZnP₂ really is, for which only a predicted structure was used. The higher the heat at saturation, the less dissolves.", "With the P on Ge, relaxing moves the nearest atoms: 3 Zn by 0.02 Å inwards. The P stays on the site, and as nearest neighbours has 3 Zn at 2.43 Å. By the cell's stress and the host's bulk modulus, each atom of P would shrink the crystal by 6.9 Å³, or 32% of a mean atom's volume. This state has no moments, and no run started with one on the solute.", "On Zn the P would change the volume by −3.6 Å³, and has 3 Ge at 2.50 to 2.52 Å.", "With the P on Ca, a check fails. It seems to shift the Fermi level of so small a supercell, which can make its energy far too high. That bears only on a much dearer site's figure.", "No site between the atoms was calculated. Each cell was relaxed again after the P had been pushed 0.3 Å off its place, so that no symmetry could hold it. That lowered the cell's energy by 1.40 eV for the lone P on Ca, and the results above are for that form. A lower form may still have been missed. Zero-point motion and the entropy of vibrations are left out.", "The remaining notes are on the crystal's structure and ground state.", "Learned potentials relaxed some other structures of this formula and put them higher, and DFT didn't calculate them, so one may still be lower."]}, "run_times": {"this_property": ["Choice of a supercell: 2 s on 16 vCPUs (AMD EPYC).", "r²SCAN single point, 3 runs (6 atoms, 1,152 k-points): 22 to 23 s each on 4 vCPUs (AMD EPYC), summing to 68 s.", "r²SCAN single point, 4 runs (48 atoms, 144 k-points): 79 s to 3.9 min each on 16 vCPUs (AMD EPYC), summing to 8.7 min.", "r²SCAN relaxation in a fixed cell, 10 runs (48 atoms, 16 k-points): from 27 s (4 steps) to 1.7 min (12 steps) on 16 vCPUs (AMD EPYC), summing to 8.0 min.", "Together these used 4.6 vCPU-hours.", "Its runs, timed or not, include those on the perfect crystal, but not any shared ones behind its elements' energies and its competing phases."]}}